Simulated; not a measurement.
{"formula": "IrSbSe", "space_group": "P2_13", "property": "lattice thermal conductivity", "of": {"temperature_K": 600}, "method": {"name": "the phonons' Boltzmann equation with three-phonon, four-phonon and isotope scattering, and wave-like tunnelling between branches, on forces from r²SCAN", "program": "The DFT code, phono3py 4.13 and FourPhonon 1.3, with our own scripts for the force constants", "known_error": "In our test of r²SCAN near 300 K on 44 crystals that are bonded in three dimensions, it lay typically 13% above single crystals' measured values and 50% above polycrystals', and one in ten was off by a factor of 2."}, "notes": ["The crystal is taken as perfectly ordered, and any mixing of its elements on one kind of site, as in a solid solution, would usually lower the conductivity, and greatly if their masses differ widely.", "The conductivity is a mean over directions, for the perfect lattice as it is at 0 K, whether or not that survives to this temperature.", "The force constants were fitted to the forces in 90 randomly displaced supercells, with Born charges found by perturbation theory with r²SCAN.", "The strongest bonds set the cubic forces' share, which says little of a loosely held atom.", "The carriers' medians are weighted by the heat that each mode carries, and that of the free path needn't be the product of the other two. These medians follow whichever modes still carry the heat, so more scattering can raise them.", "Branches are counted from the lowest at each wavevector.", "The phonons' mesh has 729 wavevectors, and a listed mode's share of the heat is that of all its equivalent wavevectors together. The modes nearest Γ also stand for the longer waves that the mesh misses, so their shares, and those of the lowest frequencies, depend on the mesh.", "Tunnelling between branches is in the conductivity, and is left out of the shares of the heat and of the medians.", "The grains' walls are taken to scatter every phonon.", "Wavevectors q are in the reciprocal axes of the conventional cell.", "The values leave out spin–orbit coupling.", "The remaining notes are on the crystal's structure and ground state.", "The gap in r²SCAN is typically 20 to 30% too narrow, by our tests."], "values": {"conductivity_W_per_m_K": 7.7, "isotopically_pure_conductivity_W_per_m_K": 7.8, "conductivity_in_100_nm_grains_W_per_m_K": 4.7, "frequency_below_which_heat_is_carried_in_100_nm_grains_cm-1": {"50%": 68, "90%": 131}, "percent_of_heat_by_the_lowest_three_branches_in_100_nm_grains": 72, "lattice_thermal_diffusivity_mm2_per_s": 3.8, "isochoric_heat_capacity_MJ_per_m3_K": 2.03, "heat_carriers": {"median_free_path_nm": 64, "median_speed_km_per_s": 2.6, "median_lifetime_ps": 18, "percent_of_heat_capacity_that_carries_half_the_heat": 1.3}, "frequency_below_which_heat_is_carried_cm-1": {"50%": 59, "90%": 115}, "percent_of_heat_by_frequency_cm-1": {"0 to 20": 4, "20 to 40": 20, "40 to 60": 27, "60 to 80": 25, "80 to 100": 10, "100 to 120": 6, "120 to 140": 4, "over 140": 4}, "percent_of_heat_by_branch": {"1": 31, "2": 26, "3": 25, "4": 4, "5": 2, "6": 1, "7 to 36": 11}, "modes_that_carry_the_most_heat": [{"branch": 3, "at": "q = (1/9, 0, 0)", "equivalent_wavevectors": 6, "frequency_cm-1": 31, "speed_km_per_s": 5.0, "lifetime_ps": 63, "percent_of_heat": 5.5}, {"branch": 3, "at": "q = (1/9, 1/9, 0)", "equivalent_wavevectors": 12, "frequency_cm-1": 40, "speed_km_per_s": 4.6, "lifetime_ps": 43, "percent_of_heat": 5.4}, {"branch": 3, "at": "q = (1/9, 1/9, 1/9)", "equivalent_wavevectors": 8, "frequency_cm-1": 48, "speed_km_per_s": 4.5, "lifetime_ps": 47, "percent_of_heat": 3.2}, {"branch": 2, "at": "q = (1/9, 1/9, 0)", "equivalent_wavevectors": 12, "frequency_cm-1": 27, "speed_km_per_s": 3.1, "lifetime_ps": 54, "percent_of_heat": 3.1}, {"branch": 1, "at": "q = (1/9, 1/9, 0)", "equivalent_wavevectors": 12, "frequency_cm-1": 22, "speed_km_per_s": 2.7, "lifetime_ps": 62, "percent_of_heat": 2.6}, {"branch": 3, "at": "q = (2/9, 1/9, 1/9)", "equivalent_wavevectors": 24, "frequency_cm-1": 68, "speed_km_per_s": 4.1, "lifetime_ps": 17, "percent_of_heat": 2.6}, {"branch": 2, "at": "q = (2/9, 1/9, 1/9)", "equivalent_wavevectors": 24, "frequency_cm-1": 43, "speed_km_per_s": 2.9, "lifetime_ps": 32, "percent_of_heat": 2.3}, {"branch": 2, "at": "q = (1/9, 0, 0)", "equivalent_wavevectors": 6, "frequency_cm-1": 16, "speed_km_per_s": 2.6, "lifetime_ps": 94, "percent_of_heat": 2.2}], "heat_capacity_weighted_anharmonic_linewidth_percent_of_frequency": 0.59, "cubic_forces_at_classical_thermal_displacements_percent_of_harmonic": 17, "four_phonon_percent_of_heat_carrying_phonons_scattering": 4, "tunnelling_percent_of_conductivity": 1}, "structure": {"cell": {"a": 6.229}, "sites": [["Ir", "4a", 0.254, 0.254, 0.254], ["Sb", "4a", 0.626, 0.626, 0.626], ["Se", "4a", 0.8703, 0.8703, 0.8703]], "relaxed_in": "r²SCAN", "starting_structure": "a calculated one from the Materials Project"}, "ground_state": {"method": "r²SCAN", "program": "dft", "energy_above_hull_meV_per_atom": 0, "magnetic_order": "none"}, "notes_on_the_results": {"notes": ["The conductivity would be 5% higher without four-phonon scattering, and unchanged in the relaxation-time approximation.", "Our own correction for the longest sound waves, which phono3py's mesh samples poorly, gives 10% of the conductivity.", "By the fitted force constants, the lowest optical mode at Γ is 103 cm⁻¹, with 54% of its kinetic energy on Ir, 30% on Sb and 16% on Se; and the lowest mode of the waves that double the cell, at X, is 67 cm⁻¹, moving the atoms mostly across the wavevector, with 49% of its kinetic energy on Ir, 34% on Sb and 17% on Se.", "A separate calculation of its harmonic spectrum, by frozen waves, found no imaginary mode at its own wavevectors."]}, "run_times": {"this_property": ["Drawing of randomly displaced supercells: 1 s on 4 vCPUs (AMD EPYC).", "r²SCAN single point, 82 runs: from 12 s (36 atoms, 12 k-points) to 47 s (60 atoms, 18 k-points) on 16 vCPUs (AMD EPYC), summing to 29 min.", "r²SCAN single point, 12 runs (36 atoms): from 27 s (2×2×2 k-mesh) to 33 s (9 k-points) on 4 vCPUs (AMD EPYC), summing to 6.2 min.", "r²SCAN DFPT permittivity and Born charges with their ground state (12 atoms, 54 k-points, further k-points of its own for the field's response): 28 s on 16 vCPUs (AMD EPYC).", "phono3py and FourPhonon, phonon Boltzmann transport with three-phonon scattering and randomly sampled four-phonon processes, after a fit of force constants to given forces (12 atoms, 729 three-phonon q-points): 99 s on 16 vCPUs (Intel Xeon).", "Together these used 8.6 vCPU-hours."]}}